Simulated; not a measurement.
{"formula": "GdBiO2S", "space_group": "P3m1", "property": "relaxed structure and formation energy", "method": {"name": "r²SCAN", "program": "dft", "known_error": "On oxides and halides in our tests, it missed measured formation enthalpies by 0.07 eV per atom and volumes by 1% on average. Its competing phases and elements may have used any of our builds. Put on one zero, their energies agreed within 0.13 meV per atom in nine of ten, but about one magnetic run in fifty ended in another state."}, "notes": ["A learned potential took the relaxation's first steps, and DFT finished it. No distortion of lower symmetry was looked for, except any that an order of spins or orbitals brings, so the crystal may be unstable against one.", "The values with spin–orbit coupling rest on a further run, with no atom moved and the spins started along c. All the others leave it out. In our tests on four compounds of Pb, formation energies lay 0.12 eV per atom below measured enthalpies on average without the coupling, and 0.03 below with it.", "The hull is built from a list of measured and predicted phases of these elements, in the same method. Most of those were relaxed by a learned potential and then loosely by DFT, which in a few left the potential's cell as it was.", "Without spin–orbit coupling, which lowers free atoms of Tl, Pb, Bi and Po, the cohesive energy is too high.", "A label such as O1 counts that element's sites, in the structure's order.", "Our list of phases has no other structure of this formula, so none was compared.", "Its gap is called direct or indirect in the zone of the magnetic cell, which is twice as large as the crystal's primitive cell and folds its bands.", "Without spin–orbit coupling, the gap in r²SCAN of a compound of Pb, Bi or Po can be far wider than the real one, as it is in PbTe and Bi₂Te₃.", "With spin–orbit coupling a gap in r²SCAN is usually too narrow, so it needn't be nearer the real one than the gap without.", "r²SCAN can choose the wrong magnetic order, or give one to a crystal that really has none."], "values": {"formation_energy_eV_per_atom": -2.203, "energy_above_hull_meV_per_atom": 32, "cohesive_energy_eV_per_atom": 5.19, "band_gap_eV": 2.77, "gap_is_direct": false, "least_direct_gap_eV": 3.21, "density_g_per_cm3": 8.02, "volume_Å3_per_atom": 17.83, "magnetic_order": "antiferromagnetic", "kind_of_order_is_decided_in_this_method": true, "net_moment_μB_per_formula_unit": 0.0, "formation_energy_with_spin_orbit_eV_per_atom": -2.108, "band_gap_with_spin_orbit_eV": 2.05, "dimensions_of_bonding": 3, "is_polar": true, "nearest_neighbours_Å": {"Gd–O": 2.31, "Bi–O": 2.34, "Gd–S": 2.9}, "neighbours": {"Gd": "4 O (1 at 2.31 and 3 at 2.34 Å) and 3 S at 2.90 Å", "Bi": "4 O (1 at 2.34 and 3 at 2.35 Å) and 3 S at 2.99 Å", "O1": "1 Gd at 2.31 Å and 3 Bi at 2.35 Å", "O2": "3 Gd at 2.34 Å and 1 Bi at 2.34 Å", "S": "3 Gd at 2.90 Å and 3 Bi at 2.99 Å"}, "shortest_distances_of_other_pairs_Å": {"Gd–Bi": 3.73, "Gd–Gd": 3.9, "Bi–Bi": 3.9}, "lowest_mixture_of_other_formulas": [{"formula": "Gd2O2(SO4)", "space_group": "C2/c", "share_of_atoms": 0.338, "formation_energy_eV_per_atom": -2.904, "structure_is_by_analogy": true}, {"formula": "Gd2O2S", "space_group": "P-3m1", "share_of_atoms": 0.312, "formation_energy_eV_per_atom": -3.422, "structure_is_from": "the Materials Project"}, {"formula": "Bi2OS2", "space_group": "P4/nmm", "share_of_atoms": 0.25, "formation_energy_eV_per_atom": -0.743, "structure_is_from": "the Materials Project"}, {"formula": "Bi", "share_of_atoms": 0.1}], "energy_above_that_mixture_meV_per_atom": 32}, "structure": {"cell": {"a": 3.899, "c": 6.771}, "sites": [["Gd", "1a", 0, 0, 0], ["Bi", "1b", "1/3", "2/3", 0.4386], ["O", "1a", 0, 0, 0.3411], ["O", "1b", "1/3", "2/3", 0.0927], ["S", "1c", "2/3", "1/3", 0.7303]], "relaxed_in": "r²SCAN", "before_relaxation": {"source": "a calculated one from the Open Quantum Materials Database", "space_group": "P3m1", "cell": {"a": 3.9, "c": 6.762}, "sites": [["Gd", "1a", 0, 0, 0], ["Bi", "1b", "1/3", "2/3", 0.4426], ["O", "1a", 0, 0, 0.3396], ["O", "1b", "1/3", "2/3", 0.0863], ["S", "1c", "2/3", "1/3", 0.7275]]}}, "notes_on_the_results": {"notes": ["Through its 4 O and 3 S, Gd shares edges with 6 Gd and 6 Bi, and corners with 3 Bi. Through its 4 O and 3 S, Bi shares edges with 6 Gd and 6 Bi, and corners with 3 Gd.", "The formation energy is relative to ferromagnetic hcp Gd, rhombohedral Bi, O₂ molecules and orthorhombic S₈."]}, "run_times": {"relaxation_and_ground_state": ["The learned potential PET-OMat, first guess at the structure, which DFT may not use (5 atoms): 7 s on 4 vCPUs (AMD EPYC).", "r²SCAN single point, 9 runs (spin-polarised): from 8 s (5 atoms, 72 k-points, light settings) to 36 s (20 atoms, 36 k-points, light settings) on 4 vCPUs (Intel Xeon), summing to 2.1 min.", "r²SCAN single point (20 atoms, 48 k-points, spin-polarised, light settings): 12 s on 16 vCPUs (Intel Xeon).", "r²SCAN relaxation, 2 runs (5 atoms, 144 k-points, spin-polarised): 20 s (4 steps) and 28 s (6 steps) on 4 vCPUs (Intel Xeon).", "r²SCAN relaxation, 3 runs (spin-polarised, 3 steps): from 6 s (5 atoms, 576 k-points) to 19 s (10 atoms, 288 k-points) on 16 vCPUs, summing to 36 s.", "r²SCAN single point with band energies, 3 runs (10 atoms, 288 k-points, spin-polarised): from 21 s (bands at 22 k-points) to 39 s (bands at 105 k-points) on 16 vCPUs (Intel Xeon), summing to 83 s.", "r²SCAN single point with band energies (10 atoms, 36 k-points, bands at 13 k-points, spin-polarised): 24 s on 4 vCPUs (Intel Xeon).", "r²SCAN+SOC single point with band energies, 2 runs (10 atoms, 36 k-points): 16 s (bands at 13 k-points) and 20 s (with a search for the band edges over many further k-points) on 16 vCPUs (Intel Xeon).", "Together these used 58 vCPU-minutes."]}}